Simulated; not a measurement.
{"material": "amorphous SiO₂/largely crystalline HfO₂ with an oxide layer of 50% Ag and 50% Y, at 10.9×10¹⁴ cations/cm²", "family": "thinner and thicker dipole layers between amorphous silica and largely crystalline hafnia", "design": {"dopant": "Ag", "codopant": "Y", "share": 50, "cations": 12}, "added_cations_1e14_per_cm2": {"Ag": 5.44, "Y": 5.44}, "method": "Learned potentials made this structure. NEP89 quenched the two films, and PET-MAD relaxed them, and then, with every mass set to 25 u, melted the middle of the stack at 5000 K, held it at 3200 K for 4.5 ps, cooled it to 1400 K in 9 ps and then to 100 K, and relaxed it. r²SCAN at 500 eV (PAW, Γ point, dipole correction) then relaxed it for up to 12 steps, towards 0.12 eV/Å. Atoms tagged 0 stayed where the potentials put them, and those tagged 2 moved as one body. The undoped stacks' and crystalline oxides' values were calculated beforehand in the DFT code, with the same PAW files. A threshold shift is the vacuum step of a blank, which is the same stack with a layer of HfO₂, less this stack's. The blank's layer has as many cations as this one. What HSE06 adds to the blank is taken from a blank with eight. No cell was tested for whether bonds still join the silica to the hafnia.", "check_against_measurements": "At this dose the method failed its check. With La, Al and Y, mean shifts from the blank were 0.37 V off, where predicting no shift gives 0.29, though the three came out in the measured order. From the stack with no layer, which wasn't the check's zero, they were 0.20 V off. The measured values were interpolated or scaled from other doses, and the other elements and quantities are unchecked at this one. No measured shift was compared for Ag. Measured with Y alone, in other stacks: −0.14 V for 0.1 nm of its oxide, and −0.22 V for 0.7 nm (Zheng et al., IEEE Transactions on Electron Devices, 2022).", "limits": "There is no silicon channel, gate metal or fixed charge, and the layer was put at the interface by hand. The potentials have no explicit long-range electrostatics. PET-MAD's energies favour large dipoles more than r²SCAN's do, so it probably exaggerates differences between layers. The slab's free faces can set its gap. The melt's height is fixed by an assumed volume for each oxide, which the added thickness mostly repeats.", "note": "This is one small glass. Its step scatters from glass to glass by 0.6 to 1.2 V, depending on the layer, so only the mean of many is a prediction. A state's shares are as the DFT code divides it among the atoms, and another division would give other shares.", "zero_of_the_shifts": "The blank only adds HfO₂ to HfO₂, which should shift nothing, yet its vacuum step lies 0.41 ± 0.05 V from that of the stack with no layer, for an unknown cause. So the zero of these shifts is unsure by about that much, and those from the blank were mostly more negative than the measured ones.", "threshold_shift_of_all_cells_V": {"mean": -1.019, "standard_error": 0.088, "cells": 117, "mean_from_the_stack_with_no_layer": -0.579}, "r2SCAN": {"vacuum_step_hafnia_less_silica_eV": -0.321, "slab_gap_eV": 2.585, "highest_filled_state_shares": {"O": 0.37, "Si": 0.01, "Hf": 0.0, "Y": 0.01, "Ag": 0.6}, "lowest_empty_state_shares": {"O": 0.43, "Si": 0.04, "Hf": 0.01, "Y": 0.04, "Ag": 0.47}, "threshold_shift_V": -1.018, "largest_force_left_eV_per_angstrom": 0.069, "dopants": {"Ag": {"effective_coordination_number": 3.52, "oxygen_bond_angstrom": 2.356, "share_of_its_oxygens_on_Si": 0.78, "share_of_its_oxygens_on_Hf": 0.3}, "Y": {"effective_coordination_number": 5.52, "oxygen_bond_angstrom": 2.257, "share_of_its_oxygens_on_Si": 0.43, "share_of_its_oxygens_on_Hf": 0.61}}, "Si_O_Si_bridges": 40, "oxygens_on_one_Si": 16, "O_O_bonds": 0}, "structure_from_the_learned_potentials": {"cell_angstrom": [10.5, 10.5, 30.0], "elements": "O O O O O O O O O O Si O O Si O Si O Si Si Si O O Si O Si Si O O O O O O O O O Si Si Si Si O O O O Si Si Si Si O O O O O O Si O Si Si Si O Si Si O O O Si O O O O O O O Hf O O Hf O O O Hf Hf O Hf O Hf Hf Hf Hf O Hf O O Hf O O O Hf Hf Hf O O O O O O O O O O O O Hf Hf O Hf Hf O O O Hf O O Hf O O O O O Hf O O O O O O Hf O O Hf O O O O Hf Y O O O Y Ag Ag Ag O Y Y O O O Ag Y O Ag Ag O Y O O O", "tags": "000000101001100110010111001110000001011111110011010100101011101010111111111211222211112211212122112222211112221211221211111121212122122122112222111111111111111111111111", "positions_angstrom": [[5.554, 1.892, 6.225], [6.562, 4.452, 5.717], [10.26, 9.547, 7.663], [0.335, 1.472, 8.781], [4.855, 10.169, 7.59], [3.696, 0.195, 5.249], [6.83, 1.446, 10.87], [0.95, 10.071, 5.336], [9.066, 10.102, 12.461], [6.982, 8.707, 7.691], [5.445, 3.518, 6.519], [5.014, 4.318, 16.613], [2.957, 4.024, 17.857], [2.313, 3.588, 6.153], [0.058, 5.784, 7.928], [3.605, 7.131, 9.718], [8.487, 7.806, 11.502], [0.138, 5.9, 6.314], [1.889, 1.726, 8.385], [5.914, 0.128, 11.1], [4.656, 7.613, 8.495], [2.237, 6.313, 9.252], [8.261, 2.038, 15.178], [7.815, 3.368, 9.347], [2.177, 0.62, 5.709], [10.296, 10.442, 8.991], [4.585, 6.132, 10.523], [9.359, 2.544, 11.213], [8.748, 0.62, 9.376], [8.821, 9.131, 5.632], [3.919, 3.954, 6.062], [5.776, 3.847, 8.109], [0.394, 7.495, 5.964], [2.238, 0.575, 7.318], [6.264, 9.827, 5.449], [3.384, 4.654, 16.401], [7.304, 8.705, 6.077], [10.239, 3.89, 11.572], [0.719, 5.766, 9.385], [1.677, 1.569, 16.666], [7.298, 5.755, 10.19], [7.887, 8.986, 16.967], [1.966, 0.774, 12.382], [3.093, 1.486, 11.439], [7.601, 5.665, 6.159], [6.919, 4.729, 8.913], [7.736, 10.056, 13.386], [4.348, 0.415, 11.412], [7.612, 5.646, 7.782], [3.111, 8.406, 10.546], [9.173, 5.46, 5.713], [7.505, 0.941, 14.174], [2.057, 3.175, 7.7], [10.387, 9.056, 6.12], [0.05, 9.522, 10.315], [5.102, 0.3, 6.105], [7.68, 7.915, 15.763], [5.566, 8.991, 8.455], [0.61, 4.372, 10.234], [9.781, 8.876, 11.641], [8.234, 1.989, 10.139], [7.103, 7.134, 5.622], [7.773, 8.77, 14.364], [1.957, 2.213, 5.287], [8.704, 6.304, 10.864], [1.336, 4.87, 5.803], [5.954, 9.531, 9.921], [9.178, 5.138, 11.906], [0.723, 3.716, 12.821], [10.077, 6.706, 10.08], [2.7, 1.702, 9.837], [6.423, 9.828, 12.438], [4.898, 3.097, 18.399], [9.894, 4.159, 18.911], [9.837, 2.071, 14.895], [1.338, 7.215, 23.219], [4.909, 6.847, 21.066], [4.755, 4.477, 20.011], [8.337, 5.849, 24.694], [10.088, 4.55, 24.323], [4.84, 1.966, 23.222], [4.84, 5.846, 24.691], [10.115, 5.492, 20.515], [8.265, 1.71, 21.081], [3.21, 0.338, 17.033], [8.404, 8.258, 19.405], [6.586, 9.799, 24.321], [6.59, 4.553, 24.322], [8.238, 4.414, 20.799], [6.549, 0.184, 17.407], [6.586, 8.326, 22.929], [1.335, 1.691, 20.968], [1.337, 1.964, 23.223], [1.305, 6.94, 21.115], [1.336, 8.655, 24.744], [8.336, 0.597, 24.698], [6.473, 0.373, 20.712], [10.103, 0.31, 20.626], [10.086, 9.8, 24.322], [3.089, 3.076, 22.937], [10.088, 3.076, 22.935], [8.335, 8.656, 24.741], [4.841, 3.406, 24.748], [1.372, 9.659, 20.902], [10.122, 9.435, 18.984], [8.31, 6.95, 21.027], [2.948, 6.999, 19.143], [4.834, 0.597, 24.693], [10.088, 8.326, 22.932], [3.088, 8.327, 22.931], [4.856, 1.662, 21.166], [8.337, 7.214, 23.216], [3.107, 5.647, 20.609], [3.668, 7.537, 13.428], [4.837, 7.214, 23.217], [3.089, 4.55, 24.324], [4.718, 9.702, 20.663], [1.338, 5.845, 24.692], [4.963, 9.372, 17.121], [6.564, 5.605, 20.505], [2.946, 9.85, 15.322], [10.11, 6.964, 19.138], [1.287, 8.247, 19.5], [6.731, 9.575, 19.097], [8.338, 3.407, 24.748], [6.232, 7.126, 15.798], [10.085, 5.797, 22.736], [6.752, 6.882, 18.955], [8.338, 1.964, 23.223], [1.481, 4.489, 20.42], [1.337, 3.404, 24.751], [3.08, 0.548, 22.737], [7.417, 3.434, 15.083], [3.088, 5.799, 22.737], [10.083, 0.548, 22.738], [3.108, 0.48, 20.608], [4.837, 8.654, 24.745], [6.585, 0.548, 22.737], [8.348, 2.932, 19.408], [8.385, 9.658, 20.883], [1.335, 0.596, 24.696], [6.589, 5.798, 22.734], [6.59, 3.077, 22.934], [3.086, 9.802, 24.322], [4.135, 7.954, 15.477], [3.152, 6.228, 16.234], [3.599, 2.712, 12.376], [3.36, 1.724, 18.992], [2.502, 9.052, 12.45], [2.496, 5.557, 13.485], [10.23, 0.371, 16.995], [5.622, 7.463, 12.06], [2.789, 3.826, 15.126], [4.829, 8.222, 19.114], [7.101, 5.104, 16.496], [9.882, 1.583, 19.062], [6.524, 1.607, 19.014], [8.697, 6.643, 15.801], [10.09, 6.844, 14.091], [1.279, 2.852, 18.871], [2.694, 9.652, 18.668], [5.242, 3.039, 14.083], [4.096, 4.452, 11.484], [6.881, 4.085, 18.477], [1.416, 2.235, 14.31], [4.957, 1.491, 16.914], [0.454, 8.216, 12.544], [8.0, 1.402, 16.675]]}, "structure_after_r2SCAN": {"cell_angstrom": [10.5, 10.5, 30.0], "elements": "O O O O O O O O O O Si O O Si O Si O Si Si Si O O Si O Si Si O O O O O O O O O Si Si Si Si O O O O Si Si Si Si O O O O O O Si O Si Si Si O Si Si O O O Si O O O O O O O Hf O O Hf O O O Hf Hf O Hf O Hf Hf Hf Hf O Hf O O Hf O O O Hf Hf Hf O O O O O O O O O O O O Hf Hf O Hf Hf O O O Hf O O Hf O O O O O Hf O O O O O O Hf O O Hf O O O O Hf Y O O O Y Ag Ag Ag O Y Y O O O Ag Y O Ag Ag O Y O O O", "tags": "000000101001100110010111001110000001011111110011010100101011101010111111111211222211112211212122112222211112221211221211111121212122122122112222111111111111111111111111", "positions_angstrom": [[5.554, 1.892, 6.225], [6.562, 4.452, 5.717], [10.26, 9.547, 7.663], [0.335, 1.472, 8.781], [4.855, 10.169, 7.59], [3.696, 0.195, 5.249], [6.841, 1.424, 10.86], [0.95, 10.071, 5.336], [9.007, 10.044, 12.419], [6.982, 8.707, 7.691], [5.445, 3.518, 6.519], [5.055, 3.844, 16.253], [3.058, 3.639, 17.638], [2.313, 3.588, 6.153], [0.058, 5.784, 7.928], [3.66, 7.023, 9.69], [8.494, 7.821, 11.344], [0.138, 5.9, 6.314], [1.889, 1.726, 8.385], [5.926, 0.104, 11.067], [4.656, 7.613, 8.495], [2.27, 6.248, 9.216], [8.35, 1.684, 15.079], [7.815, 3.361, 9.339], [2.177, 0.62, 5.709], [10.296, 10.442, 8.991], [4.665, 5.911, 10.311], [9.351, 2.505, 11.186], [8.743, 0.61, 9.345], [8.821, 9.131, 5.632], [3.919, 3.954, 6.062], [5.776, 3.847, 8.109], [0.394, 7.495, 5.964], [2.238, 0.575, 7.318], [6.264, 9.827, 5.449], [3.446, 4.297, 16.174], [7.304, 8.705, 6.077], [10.204, 3.863, 11.501], [0.756, 5.724, 9.362], [1.799, 1.031, 16.111], [7.324, 5.761, 10.166], [8.086, 8.551, 16.373], [1.944, 0.599, 12.231], [3.076, 1.377, 11.366], [7.601, 5.665, 6.159], [6.919, 4.729, 8.913], [7.7, 9.724, 13.308], [4.371, 0.396, 11.317], [7.612, 5.646, 7.782], [3.225, 8.271, 10.581], [9.173, 5.46, 5.713], [7.51, 0.279, 14.543], [2.057, 3.175, 7.7], [10.387, 9.056, 6.12], [0.068, 9.52, 10.295], [5.102, 0.3, 6.105], [7.768, 7.394, 15.285], [5.566, 8.991, 8.455], [0.592, 4.311, 10.172], [9.786, 8.858, 11.587], [8.224, 1.97, 10.113], [7.103, 7.134, 5.622], [7.709, 8.208, 13.863], [1.957, 2.213, 5.287], [8.74, 6.302, 10.8], [1.336, 4.87, 5.803], [6.013, 9.503, 9.907], [9.164, 5.116, 11.844], [0.678, 3.69, 12.76], [10.162, 6.679, 10.096], [2.72, 1.678, 9.79], [6.349, 9.802, 12.423], [4.994, 2.479, 17.956], [9.979, 3.494, 18.23], [9.854, 1.622, 14.586], [1.432, 6.498, 22.552], [5.041, 6.161, 20.371], [4.863, 3.73, 19.595], [8.431, 5.133, 24.028], [10.182, 3.833, 23.657], [4.934, 1.249, 22.555], [4.934, 5.13, 24.024], [10.184, 4.81, 19.877], [8.36, 0.986, 20.389], [3.36, -0.19, 16.466], [8.515, 7.6, 18.752], [6.68, 9.082, 23.654], [6.684, 3.837, 23.655], [8.387, 3.702, 20.178], [6.685, -0.302, 16.779], [6.68, 7.609, 22.262], [1.465, 0.986, 20.331], [1.431, 1.247, 22.556], [1.372, 6.253, 20.457], [1.43, 7.938, 24.077], [8.43, -0.12, 24.031], [6.553, -0.34, 20.065], [10.218, -0.398, 19.986], [10.18, 9.084, 23.655], [3.183, 2.359, 22.27], [10.182, 2.359, 22.269], [8.429, 7.939, 24.074], [4.935, 2.69, 24.081], [1.481, 8.952, 20.249], [10.229, 8.758, 18.325], [8.381, 6.253, 20.35], [3.064, 6.371, 18.588], [4.928, -0.12, 24.027], [10.182, 7.609, 22.265], [3.182, 7.61, 22.265], [4.922, 0.948, 20.504], [8.431, 6.497, 22.55], [3.184, 4.924, 19.946], [3.584, 7.01, 13.055], [4.931, 6.498, 22.55], [3.183, 3.833, 23.657], [4.807, 8.991, 20.0], [1.432, 5.129, 24.025], [5.09, 8.927, 16.51], [6.703, 4.879, 19.87], [3.075, 9.328, 14.694], [10.207, 6.289, 18.482], [1.39, 7.545, 18.852], [6.842, 8.928, 18.423], [8.432, 2.69, 24.081], [6.321, 6.626, 15.386], [10.179, 5.081, 22.069], [6.897, 6.164, 18.219], [8.432, 1.247, 22.557], [1.508, 3.796, 19.895], [1.431, 2.687, 24.084], [3.174, -0.168, 22.07], [7.479, 3.005, 14.783], [3.182, 5.082, 22.07], [10.177, -0.169, 22.072], [3.2, -0.232, 19.961], [4.931, 7.938, 24.078], [6.679, -0.168, 22.07], [8.484, 2.204, 18.72], [8.501, 8.94, 20.238], [1.429, -0.121, 24.029], [6.683, 5.082, 22.067], [6.684, 2.36, 22.268], [3.18, 9.085, 23.655], [4.282, 7.432, 14.994], [3.344, 5.888, 16.039], [3.482, 2.602, 12.346], [3.453, 1.058, 18.337], [2.501, 8.868, 12.499], [2.259, 5.28, 13.121], [10.425, -0.364, 16.386], [5.668, 7.267, 11.892], [2.686, 3.562, 14.963], [4.951, 7.532, 18.46], [7.167, 4.686, 16.23], [10.08, 0.9, 18.466], [6.481, 0.945, 18.444], [8.778, 6.14, 15.394], [10.338, 6.47, 13.873], [1.374, 2.217, 18.328], [2.796, 9.008, 17.987], [5.172, 2.592, 14.034], [4.143, 4.272, 11.358], [6.911, 3.468, 18.077], [1.429, 2.007, 14.059], [5.073, 1.011, 16.255], [0.415, 8.195, 12.52], [8.181, 1.292, 16.661]]}, "run_times": ["melt and quench of 2 cells with the learned potential PET-MAD, 64 runs (168 atoms): 2,908 to 5,626 s each on 4 vCPUs (AMD EPYC, Intel Xeon).", "r²SCAN relaxation, 120 runs (168 atoms): 112 to 866 s each on 16 vCPUs (AMD EPYC, Intel Xeon).", "HSE06 single point, 4 runs (168 atoms): 666 to 1,757 s each on 16 vCPUs (AMD EPYC, Intel Xeon)."]}